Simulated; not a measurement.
{"formula": "ErSCl", "space_group": "Pmmn", "property": "Seebeck coefficient against doping and temperature", "of": {"carriers": "electrons"}, "method": {"name": "Boltzmann equation at a constant relaxation time, on r²SCAN's bands with spin–orbit coupling and without rVV10", "program": "VASP 6.6.1 and BoltzTraP2 26.3.1", "known_error": "In our only tests with gaps over 1 eV in r²SCAN, on three oxides and TiCoSb, whose gaps reach 2.2 eV, it fell short of all 14 measured coefficients, typically by a third."}, "notes": ["The bands are VASP's, with its own PAW files, since our DFT code can't give spin–orbit coupling with the PAW files that we made to hold 4f in the core. So their gap without the coupling can differ from the ground state's.", "BoltzTraP2 interpolated the bands from 298 k-points that symmetry leaves distinct, and misses further points near the edges by about 2 meV.", "Each mass is that of one parabolic band with as many electrons and the same conductivity or Seebeck coefficient.", "The values without an axis are for grains of all orientations side by side.", "While one sign of carrier conducts, the coefficient depends on how the relaxation time changes with energy, and not on its length. The second set of values has scattering in proportion to the density of states, which in doped crystals missed measurements by more, nearly always falling short, and sometimes had the wrong sign.", "Doping only moves the Fermi level in the static crystal's bands, which is crude at 10²¹ per cm³. Phonon drag and polarons are left out, and whether the crystal can be so doped or so heated isn't calculated.", "The remaining notes are on the crystal's structure and ground state.", "Er is calculated as trivalent, with its 4f electrons held in the core, so their moment and levels are left out. Its PAW file is pslibrary's, regenerated with an added f projector that was set by agreement with VASP.", "The gap in r²SCAN+rVV10 is usually too narrow, but the 4f levels that are left out, above all Pr's and Tb's, can really lie inside a wide gap, and make the real one narrower still."], "caution": "Some of these results are doubtful; see the notes after them.", "structure": {"origin_choice": 2, "cell": {"a": 3.926, "b": 5.295, "c": 7.424}, "sites": [["Er", "2a", 0.25, 0.25, 0.153], ["S", "2b", 0.25, 0.75, 0.099], ["Cl", "2b", 0.25, 0.75, 0.6121]], "relaxed_in": "r²SCAN+rVV10", "starting_structure": "a calculated one from the Materials Project"}, "values": {"net_doping_per_cm3": [1e+18, 1e+19, 1e+20, 1e+21], "seebeck_coefficient_microvolt_per_K": {"300 K": [-536, -346, -195, -83], "600 K": [-693, -496, -306, -144], "900 K": [-760, -562, -366, -183]}, "seebeck_coefficient_with_scattering_by_density_of_states_microvolt_per_K": {"300 K": [-411, -218, -61, -47], "600 K": [-556, -360, -180, -89], "900 K": [-650, -452, -264, -128]}, "seebeck_coefficient_by_axis_microvolt_per_K": {"a": {"300 K": [-520, -329, -178, -81], "600 K": [-680, -483, -295, -141], "900 K": [-752, -554, -358, -180]}, "b": {"300 K": [-594, -403, -244, -98], "600 K": [-740, -542, -348, -168], "900 K": [-797, -598, -401, -210]}, "c": {"300 K": [-529, -338, -186, -65], "600 K": [-667, -470, -279, -108], "900 K": [-719, -521, -324, -137]}}, "conductivity_over_relaxation_time_1e18_per_ohm_m_s": {"300 K": [0.035, 0.35, 3.1, 25], "600 K": [0.028, 0.28, 2.7, 25], "900 K": [0.026, 0.26, 2.6, 25]}, "conductivity_over_relaxation_time_by_axis_1e18_per_ohm_m_s": {"a": {"300 K": [0.055, 0.54, 4.5, 32], "600 K": [0.038, 0.38, 3.6, 32], "900 K": [0.034, 0.34, 3.3, 31]}, "b": {"300 K": [0.019, 0.19, 2.1, 25], "600 K": [0.024, 0.24, 2.4, 27], "900 K": [0.027, 0.27, 2.7, 29]}, "c": {"300 K": [0.032, 0.31, 2.7, 19], "600 K": [0.022, 0.22, 2.1, 17], "900 K": [0.018, 0.18, 1.7, 14]}}, "fermi_level_above_the_conduction_band_bottom_eV": {"300 K": [-0.08, -0.02, 0.05, 0.17], "600 K": [-0.25, -0.13, -0.01, 0.15], "900 K": [-0.45, -0.27, -0.09, 0.12]}, "conductivity_mass_in_electron_masses": {"300 K": [0.8, 0.81, 0.91, 1.1], "600 K": [1.0, 1.0, 1.0, 1.1], "900 K": [1.1, 1.1, 1.1, 1.1]}, "seebeck_mass_in_electron_masses": {"300 K": [1.4, 1.5, 2.0, 2.9], "600 K": [2.4, 2.4, 2.5, 2.9], "900 K": [2.6, 2.6, 2.7, 2.8]}, "highest_power_factor_over_relaxation_time_1e10_W_per_m_K2_s": {"300 K": 17, "600 K": 52, "900 K": 83}, "doping_at_that_power_factor_per_cm3": {"300 K": 9e+20, "600 K": 1e+21, "900 K": 1e+21}, "seebeck_coefficient_at_that_power_factor_microvolt_per_K": {"300 K": -87, "600 K": -144, "900 K": -183}, "with_a_coefficient_of_at_least_100_microvolt_per_K": {"highest_power_factor_over_relaxation_time_1e10_W_per_m_K2_s": {"300 K": 17}, "doping_at_that_power_factor_per_cm3": {"300 K": 7e+20}, "seebeck_coefficient_at_that_power_factor_microvolt_per_K": {"300 K": -101}}, "gap_of_these_bands_eV": 3.23}, "ground_state": {"method": "r²SCAN+rVV10", "program": "our DFT code", "energy_above_hull_meV_per_atom": 0, "magnetic_order_without_4f_moments": "none"}, "notes_on_the_results": {"notes": ["The bands have a gap of 3.23 eV, against a gap of 3.28 eV without spin–orbit coupling. The 4f electrons of Er are held in the core. That leaves out their moments, which would scatter the carriers, and their levels, which may lie in the gap and trap them.", "Within 0.3 eV of their bottom, the conduction bands have minima at Γ (one valley), at a point near k = (0.43, 0.1, 0) (2 valleys, 0.07 eV higher) and at the zone-boundary point k = (0.5, 0, 0) (one valley, 0.15 eV higher). Here k is in the reciprocal axes of the conventional cell. Valleys with a barrier of under 15 meV between them count as one.", "The highest power factor is sought among the dopings of 10¹⁷ to 10²¹ per cm³ that give the coefficient the carriers' own sign, and leave the Fermi level within 0.5 eV of the gap. At 600 and 900 K it is still rising at one of those limits. At 300 K its coefficient is under 100 μV/K in size, so the carriers' own conduction of heat would leave a poor thermoelectric."]}, "run_times": {"this_property": ["VASP, r²SCAN single point, 2 runs (6 atoms): 21 s (36 k-points, light settings) and 59 s (120 k-points) on 4 vCPUs (AMD EPYC).", "VASP, r²SCAN single point with band energies (6 atoms, 72 k-points, bands at 99 k-points): 2.4 min on 4 vCPUs (AMD EPYC).", "VASP, r²SCAN+SOC single point with band energies, 3 runs (6 atoms, 72 k-points): from 6.3 min (bands at 113 k-points) to 9.2 min (bands at 161 k-points) on 16 vCPUs, summing to 23 min.", "BoltzTraP2, band interpolation and Boltzmann transport (6 atoms, 8 bands, 298 irreducible k-points): 4 s on 4 vCPUs (AMD EPYC).", "BoltzTraP2, band interpolation and search for valleys (6 atoms, 8 bands, 298 irreducible k-points): 2 s on 4 vCPUs (AMD EPYC).", "Together these used 6.4 vCPU-hours."]}}